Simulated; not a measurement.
{"formula": "C5H6O4", "space_group": "P-1", "property": "spin–orbit splittings at the band edges", "method": {"name": "r²SCAN with spin–orbit coupling", "program": "dft", "known_error": "In our tests on 11 semiconductors with no atom heavier than tellurium, r²SCAN's split-off energies were typically 5% under the measured ones (in Carrier and Wei, arXiv:cond-mat/0403409), while its gaps are usually too narrow, and its spin splittings have had only one test against measurement (Sakano et al., arXiv:1205.3005)."}, "notes": ["The bands, and so the gap, were made self-consistent with spin–orbit coupling, with no atom moved.", "The crystal has an inversion, which with time reversal keeps every level twofold, so no band's spins are split.", "Coordinates of k are in the reciprocal axes of the conventional cell.", "The remaining notes are on the crystal's structure and ground state.", "In a crystal of molecules, the gap in r²SCAN+rVV10 was typically 35 to 45% narrower than by G₀W₀ in our tests."], "caution": "The crystal's structure or ground state is in some doubt; see the notes after the results.", "structure": {"cell": {"a": 5.488, "b": 6.882, "c": 7.816, "alpha": 91.86, "beta": 68.05, "gamma": 80.61}, "sites": [["C", "2i", 0.0894, 0.4383, 0.1813], ["C", "2i", 0.1046, 0.7964, 0.1324], ["C", "2i", 0.166, 0.6241, 0.2316], ["C", "2i", 0.2716, 0.6319, 0.3602], ["C", "2i", 0.3552, 0.8011, 0.425], ["H", "2i", 0.125, 0.5366, 0.7903], ["H", "2i", 0.1359, 0.3202, 0.2598], ["H", "2i", 0.1981, 0.3891, 0.0338], ["H", "2i", 0.2423, 0.9364, 0.9237], ["H", "2i", 0.3086, 0.4986, 0.4238], ["H", "2i", 0.3894, 0.0702, 0.4104], ["O", "2i", 0.1254, 0.1124, 0.8204], ["O", "2i", 0.3073, 0.8271, -0.0124], ["O", "2i", 0.301, 0.9716, 0.3649], ["O", "2i", 0.4721, 0.7765, 0.5332]], "relaxed_in": "r²SCAN+rVV10", "starting_structure": "a measured one from the Crystallography Open Database"}, "values": {"r²SCAN_gap_without_the_coupling_eV": 4.14, "r²SCAN_gap_with_the_coupling_eV": 4.14, "valence_top_at": "Γ", "conduction_bottom_at": "near k = (0.58, 0.29, 0.21)", "valence_spin_splitting_meV": 0, "valence_spin_splitting_coefficient_α_eV_Å": 0, "conduction_spin_splitting_meV": 0, "conduction_spin_splitting_coefficient_α_eV_Å": 0}, "ground_state": {"method": "r²SCAN+rVV10", "program": "dft", "energy_above_hull_meV_per_atom": 173, "magnetic_order": "none"}, "notes_on_the_results": {"notes": ["Without the coupling, neither edge is a threefold level that lies clear of the other bands, so no split-off energy is given.", "The remaining notes are on the crystal's structure and ground state.", "Its volume ends 10% smaller than in the measured structure from which it began. The calculation leaves out thermal and zero-point expansion.", "Learned potentials relaxed some other structures of this formula and put them higher, and DFT didn't calculate them, so one may still be lower."]}, "run_times": {"this_property": ["r²SCAN single point, 2 runs (30 atoms): 3 s (45 k-points) and 6 s (168 k-points) on 16 vCPUs (AMD EPYC).", "r²SCAN single point with band energies, 3 runs (30 atoms, 45 k-points): from 5 s (bands at 62 k-points) to 13 s (bands at 155 k-points) on 16 vCPUs, summing to 28 s.", "r²SCAN+SOC single point with band energies (30 atoms, 45 k-points, with a search for the band edges over many further k-points): 9 s on 16 vCPUs (AMD EPYC).", "Together these used 12 vCPU-minutes."]}}